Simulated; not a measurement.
{"formula": "YPtSb", "space_group": "F-43m", "property": "band gap", "method": {"name": "HSE06, without phonons or spin–orbit coupling, but for the values that name the coupling", "program": "dft", "known_error": "In our tests on nine compounds of Pd, Pt or Ir without moments, none an oxide, fluoride or chloride, HSE06 missed the measured gap by 0.3 eV on average, either way."}, "notes": ["The change that spin–orbit coupling makes to the gap is from HSE06 made self-consistent with it.", "The remaining notes are on the crystal's structure and ground state.", "The ground state's two gaps alone don't show whether spin–orbit coupling has inverted the bands."], "values": {"band_gap_eV": 0.79, "gap_type": "direct", "valence_top_at": "Γ", "conduction_bottom_at": "Γ", "least_direct_gap_eV": 0.79, "band_gap_with_spin_orbit_eV": 0.57, "least_direct_gap_with_spin_orbit_eV": 0.57}, "measured": ["Measured: band gap 0.16 eV (high-temperature resistivity)."], "structure": {"cell": {"a": 6.585}, "sites": [["Y", "4a", 0, 0, 0], ["Pt", "4c", 0.25, 0.25, 0.25], ["Sb", "4b", 0.5, 0.5, 0.5]], "relaxed_in": "r²SCAN", "starting_structure": "a measured one from the Crystallography Open Database"}, "ground_state": {"method": "r²SCAN", "program": "dft", "energy_above_hull_meV_per_atom": 0, "band_gap_eV": 0.46, "band_gap_with_spin_orbit_eV": 0.25, "magnetic_order": "none"}, "run_times": {"this_property": ["HSE06 single point (3 atoms, 6×6×6 k-mesh): 6 s on 16 vCPUs (AMD EPYC).", "HSE06+SOC single point (3 atoms, 6×6×6 k-mesh): 60 s on 16 vCPUs (AMD EPYC).", "HSE06+SOC single point with band energies (3 atoms, 6×6×6 k-mesh, bands at 2 k-points): 42 s on 16 vCPUs (AMD EPYC).", "Together these used 29 vCPU-minutes."]}}